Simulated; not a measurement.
{"series": "Permittivity and gap: perovskite SrMO₃ with 2 Y for M and 1 O vacancy in 8 formula units, in the lowest arrangement found, stress-free", "what_changes": "M", "about": "These values are gathered from the members' own records, and the series may have further members that aren't given here. A pair of members is compared in the methods that have both. The methods disagree on it if two put it in opposite orders, each by more than any stated margin, and it's otherwise too close to tell if one is within that margin. Signs are counted likewise. A percentage is null where the mean size is within the margin. Agreement between methods doesn't show that they're right.", "quantities": [{"quantity": "1000 over the mean static permittivity", "methods_and_checks": [{"for": ["Hf", "Zr"], "about": "DFT in VASP at 0 K, in small ordered cells, from structures that the learned potential PET-MAD proposed. Each functional has its own relaxations. A ferroelectric cell's permittivity is that of one frozen domain. So a dopant or strain that makes it more polar can lower it here, and yet raise it at room temperature, by bringing the Curie point nearer. No such permittivity has a check against measurements. Of the checks against measurements that bear on such cells, r²SCAN+rVV10 passed 2 and missed 1, as the members' records say. It missed the check of changes with doping and alloying. A doped cell is one arrangement in one shape of cell, either of which can decide the sign of a change."}, {"for": ["Ti"], "about": "DFT in VASP at 0 K, in small ordered cells, from structures that the learned potential PET-MAD proposed. Each functional has its own relaxations. A ferroelectric cell's permittivity is that of one frozen domain. So a dopant or strain that makes it more polar can lower it here, and yet raise it at room temperature, by bringing the Curie point nearer. No such permittivity has a check against measurements. Of the checks against measurements that bear on such cells, r²SCAN+rVV10 passed 2 and missed 3, as the members' records say. It missed the check of changes with doping and alloying. A doped cell is one arrangement in one shape of cell, either of which can decide the sign of a change. Undoped SrTiO₃ is slightly ferroelectric here in r²SCAN+rVV10 and PBEsol, but not in the LDA, so a change that undoes this can raise its permittivity. The real crystal isn't polar even when cold, because of its ions' quantum motion, which is left out here."}], "members": [{"member": "Hf", "note": "As the cell repeats, its added Y atoms form endless rows of sites under 4 Å apart. By formal charges, its ions' shifts give a polarisation in µC/cm² of 3.4 in r²SCAN+rVV10, 3.5 in PBEsol and 3.6 in the LDA.", "r²SCAN+rVV10": 37.3, "PBEsol": 34.1, "LDA": 36.5}, {"member": "Ti", "note": "By formal charges, its ions' shifts give a polarisation in µC/cm² of 13.8 in r²SCAN+rVV10, 14.6 in PBEsol and 13.7 in the LDA. Its own record lists a doubt.", "r²SCAN+rVV10": 33.2, "PBEsol": 32.3, "LDA": 29.7}, {"member": "Zr", "note": "As the cell repeats, its added Y atoms form endless rows of sites under 4 Å apart. By formal charges, its ions' shifts give a polarisation in µC/cm² of 3.3 in r²SCAN+rVV10, 3.4 in PBEsol and 3.5 in the LDA. Its own record lists a doubt.", "r²SCAN+rVV10": 31.5, "PBEsol": 28.5, "LDA": 32.4}], "agreement": {"margin": 0.5, "all methods": {"on_each_member's_sign": {"agree": 3, "disagree": 0}, "on_each_pair's_order": {"agree": 2, "disagree": 1}}, "PBEsol against r²SCAN+rVV10": {"on_each_member's_sign": {"agree": 3, "disagree": 0}, "on_each_pair's_order": {"agree": 3, "disagree": 0}, "mean_difference": -2.37, "mean_absolute_difference_as_percent_of_the_mean_size": 7.0, "mean_absolute_difference_in_changes_between_members_as_percent_of_their_mean_size": 39.7}, "LDA against r²SCAN+rVV10": {"on_each_member's_sign": {"agree": 3, "disagree": 0}, "on_each_pair's_order": {"agree": 2, "disagree": 1}, "mean_difference": -1.13, "mean_absolute_difference_as_percent_of_the_mean_size": 5.1, "mean_absolute_difference_in_changes_between_members_as_percent_of_their_mean_size": 75.9}}}, {"quantity": "the permittivity between fields of ±1 MV/cm along the most polarisable axis", "methods_and_checks": [{"for": ["Hf", "Zr"], "about": "DFT in VASP at 0 K, in small ordered cells, from structures that the learned potential PET-MAD proposed. Each functional has its own relaxations. For such cells it has no check against measurements. A doped cell is one arrangement in one shape of cell, either of which can decide the sign of a change."}, {"for": ["Ti"], "about": "DFT in VASP at 0 K, in small ordered cells, from structures that the learned potential PET-MAD proposed. Each functional has its own relaxations. Of the checks against measurements that bear on such cells, r²SCAN+rVV10 passed none and missed 1, as the members' records say. A doped cell is one arrangement in one shape of cell, either of which can decide the sign of a change."}], "members": [{"member": "Hf", "note": "As the cell repeats, its added Y atoms form endless rows of sites under 4 Å apart.", "r²SCAN+rVV10": 31.4, "PBEsol": 35.5, "LDA": 33.4}, {"member": "Ti", "note": "Its own record lists a doubt.", "r²SCAN+rVV10": 35.0, "PBEsol": 35.6, "LDA": 50.6}, {"member": "Zr", "note": "As the cell repeats, its added Y atoms form endless rows of sites under 4 Å apart. Its own record lists a doubt.", "r²SCAN+rVV10": 38.4, "PBEsol": 44.1, "LDA": 38.4}], "agreement": {"margin": 1.2, "all methods": {"on_each_member's_sign": {"agree": 3, "disagree": 0}, "on_each_pair's_order": {"agree": 1, "disagree": 1, "too_close_to_tell": 1}}, "PBEsol against r²SCAN+rVV10": {"on_each_member's_sign": {"agree": 3, "disagree": 0}, "on_each_pair's_order": {"agree": 2, "disagree": 0, "too_close_to_tell": 1}, "mean_difference": 3.47, "mean_absolute_difference_as_percent_of_the_mean_size": 9.9, "mean_absolute_difference_in_changes_between_members_as_percent_of_their_mean_size": 72.9}, "LDA against r²SCAN+rVV10": {"on_each_member's_sign": {"agree": 3, "disagree": 0}, "on_each_pair's_order": {"agree": 2, "disagree": 1}, "mean_difference": 5.87, "mean_absolute_difference_as_percent_of_the_mean_size": 16.8, "mean_absolute_difference_in_changes_between_members_as_percent_of_their_mean_size": 222.9}}}, {"quantity": "the gap, in eV", "methods_and_checks": ["DFT in VASP at 0 K, in small ordered cells, from structures that the learned potential PET-MAD proposed. Each functional has its own relaxations, but for the hybrids and any G₀W₀, which are on the r²SCAN+rVV10 structures. Of the checks against measurements that bear on such cells, HSE06 passed 1 and missed none, as the members' records say. A doped cell is one arrangement in one shape of cell, either of which can decide the sign of a change."], "members": [{"member": "Hf", "note": "As the cell repeats, its added Y atoms form endless rows of sites under 4 Å apart.", "r²SCAN+rVV10": 3.06, "PBEsol": 2.81, "LDA": 2.77, "HSE06": 4.21, "dielectric-dependent hybrid": 4.78}, {"member": "Ti", "note": "Its own record lists a doubt.", "r²SCAN+rVV10": 3.39, "PBEsol": 3.0, "LDA": 2.94, "HSE06": 4.58, "dielectric-dependent hybrid": 4.91}, {"member": "Zr", "note": "As the cell repeats, its added Y atoms form endless rows of sites under 4 Å apart. Its own record lists a doubt.", "r²SCAN+rVV10": 3.11, "PBEsol": 2.85, "LDA": 2.82, "HSE06": 4.26, "dielectric-dependent hybrid": 4.76}], "agreement": {"margin": 0.02, "all methods": {"on_each_member's_sign": {"agree": 3, "disagree": 0}, "on_each_pair's_order": {"agree": 2, "disagree": 0, "too_close_to_tell": 1}}, "PBEsol against r²SCAN+rVV10": {"on_each_member's_sign": {"agree": 3, "disagree": 0}, "on_each_pair's_order": {"agree": 3, "disagree": 0}, "mean_difference": -0.3, "mean_absolute_difference_as_percent_of_the_mean_size": 9.4, "mean_absolute_difference_in_changes_between_members_as_percent_of_their_mean_size": 42.4}, "LDA against r²SCAN+rVV10": {"on_each_member's_sign": {"agree": 3, "disagree": 0}, "on_each_pair's_order": {"agree": 3, "disagree": 0}, "mean_difference": -0.343, "mean_absolute_difference_as_percent_of_the_mean_size": 10.8, "mean_absolute_difference_in_changes_between_members_as_percent_of_their_mean_size": 48.5}, "HSE06 against r²SCAN+rVV10": {"on_each_member's_sign": {"agree": 3, "disagree": 0}, "on_each_pair's_order": {"agree": 3, "disagree": 0}, "mean_difference": 1.16, "mean_absolute_difference_as_percent_of_the_mean_size": 36.5, "mean_absolute_difference_in_changes_between_members_as_percent_of_their_mean_size": 12.1}, "dielectric-dependent hybrid against r²SCAN+rVV10": {"on_each_member's_sign": {"agree": 3, "disagree": 0}, "on_each_pair's_order": {"agree": 2, "disagree": 0, "too_close_to_tell": 1}, "mean_difference": 1.63, "mean_absolute_difference_as_percent_of_the_mean_size": 51.2, "mean_absolute_difference_in_changes_between_members_as_percent_of_their_mean_size": 60.6}}}]}